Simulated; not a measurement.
{"formula": "Cu2O", "space_group": "Cmcm", "property": "band gap under pressure", "method": {"name": "r²SCAN, from cells of slightly less and more volume with the shape and atoms relaxed, at 0 K", "program": "dft", "known_error": "In our tests of r²SCAN on nine mostly stiff crystals without moments, the gap's dE/d ln V was on average 1.0 eV from the measured one and its dE/dP 7 meV per GPa, though a soft crystal's error per GPa can be many times that."}, "notes": ["The remaining notes are on the crystal's structure and ground state.", "r²SCAN binds monovalent Cu in oxides too weakly against divalent Cu and the metal, by about 0.1 eV for each Cu atom in our test against measurement. So it makes Cu₂O unstable against CuO and Cu, though the real one is stable.", "r²SCAN puts Cu's and Ag's filled d levels too high, so such a compound's gap is typically 0.8 to 1.5 eV too narrow, and can close."], "caution": "Some of these results are doubtful; see the notes after them.", "values": {"gap_slope_with_pressure_meV_per_GPa": 1.1, "gap_slope_with_log_volume_eV": -0.07, "least_direct_gap_slope_with_log_volume_eV": null, "hydrostatic_bulk_modulus_GPa": 62.7}, "measured": ["Measured on Cu2O (cuprite, simple cubic, Pn-3m): bulk modulus 112 GPa (quoted earlier experiment).", "Measured on Cu2O (Cu2O type, Pn-3m): bulk modulus 111.96 GPa (adiabatic, Hill average from single-crystal elastic constants, ultrasonic pulse)."], "structure": {"cell": {"a": 3.692, "b": 7.215, "c": 5.888}, "sites": [["Cu", "4a", 0, 0, 0], ["Cu", "4c", 0, 0.311, 0.25], ["O", "4c", 0, 0.8437, 0.25]], "relaxed_in": "r²SCAN", "starting_structure": "a calculated one from the Open Quantum Materials Database"}, "ground_state": {"method": "r²SCAN", "program": "dft", "energy_above_hull_meV_per_atom": 120, "band_gap_eV": 0.72, "magnetic_order": "none"}, "notes_on_the_results": {"notes": ["With 2% less and more volume (steps of 0.02 in ln V), and the shape and atoms relaxed, the pressure changes by +1.33 and −1.18 GPa, which is a bulk modulus of 62.7 GPa. Each 1% of volume changes a by 0.03%, b by 0.52% and c by 0.45%.", "The r²SCAN gap changes by +2 meV when squeezed and by 0 meV when stretched, so dE/d ln V is −0.07 eV and dE/dP is 1.1 meV per GPa. The two sides differ, so that slope is rough.", "The least direct gap changes by +60 meV when squeezed and by −44 meV when stretched. Those make no single slope. The squeezed side alone gives a dE/d ln V of −2.99 eV and the stretched side −2.22, and neither counts as a result.", "In this method a strain lowers the structure's energy, so it is mechanically unstable, and these results are for it with its symmetry kept.", "A slope of under 1 eV in the volume is within the method's error, so even its sign is unsure.", "The remaining notes are on the crystal's structure and ground state.", "Another structure of this formula, a measured one (COD 9007497) in space group Pn-3m, lies 93 meV per atom below the crystal."]}, "run_times": {"this_property": ["r²SCAN relaxation in a fixed cell, 8 runs (6 atoms, 480 k-points): from 9 s (1 step) to 18 s (4 steps) on 4 vCPUs (AMD EPYC), summing to 1.9 min.", "r²SCAN single point with band energies, 3 runs (6 atoms, bands at 64 k-points): from 7 s to 9 s (both of those: 400 k-points) on 4 vCPUs (AMD EPYC), summing to 23 s.", "Together these used 8.9 vCPU-minutes."]}}